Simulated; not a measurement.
{"formula": "Li2LaYTe4", "space_group": "P2/m", "property": "orbital make-up of the electronic states", "method": {"name": "r²SCAN+rVV10, with Löwdin's projections of the states", "program": "our DFT code", "known_error": "In our tests on 61 crystals, our DFT code and VASP agreed within 0.05 eV on a centre and 1 point on a share nine times in ten, but another choice of orbitals often changes a share by 10 to 60% of itself, and typically moves a centre by 0.1 eV, or by 0.3 for an early metal's d and 0.7 for a metal's p."}, "notes": ["Our DFT code projects the states on free atoms' orbitals, made orthogonal by Löwdin's method, and our own script averages over energy, so counts and shares are approximate.", "A shell's centre is the mean energy of the middle 80% of its filled states, over all its element's atoms, and its marks are the means around their 10% and 90% points. Its count includes its share of the bonds, so a formally empty shell has one too.", "Energies are from the valence-band top, and states are counted down to −12 eV, or −17 for La 5d, Y 4d, Te 5s and Te 5p. A shell may have gaps between its marks, so its centre is a mean and needn't be a level. Weight in a distant band can pull a mark far out, and the centre too.", "The shares of the highest filled and the lowest empty state are means over any states that are degenerate with them. Those within 0.3 eV can differ, since a flatter band nearby can outweigh that state.", "The rest of the states lies in shells that aren't named, such as most elements' outer s, or in no orbital, as between the atoms. Most metals' empty p shells aren't projected on, so their neighbours' counts and shares take in part of that weight.", "The d shells of La and Y are wide enough to take in part of the neighbours' states, so their weight in the filled states can be too high.", "The f shell of La is empty in the free atom, so its count is mixed in from other states, and its weight in the filled states depends much on the projection.", "These states are calculated without spin–orbit coupling, which would split Te 5p.", "The remaining notes are on the crystal's structure and ground state.", "The gap in r²SCAN+rVV10 is typically 20 to 30% too narrow, by our tests.", "With spin–orbit coupling a gap in r²SCAN+rVV10 is usually too narrow, so it needn't be nearer the real one than the gap without."], "values": {"filled_shells": {"La 5d": {"electrons_per_atom": 1.9, "centre_eV": null, "lower_mark_eV": null, "upper_mark_eV": -1.0}, "La 4f": {"electrons_per_atom": 0.2, "centre_eV": -1.09, "lower_mark_eV": -3.5, "upper_mark_eV": -0.4}, "Y 4d": {"electrons_per_atom": 1.8, "centre_eV": null, "lower_mark_eV": null, "upper_mark_eV": -1.1}, "Te 5s": {"electrons_per_atom": 1.7, "centre_eV": -10.21, "lower_mark_eV": -10.6, "upper_mark_eV": -9.4}, "Te 5p": {"electrons_per_atom": 4.8, "centre_eV": -1.82, "lower_mark_eV": -3.1, "upper_mark_eV": -0.7}}, "shares_within_0.3_eV_of_the_valence_band_top_percent": {"Te 5p": 90, "La 4f": 5, "La 5d": 1, "Y 4d": 1, "the rest": 2}, "shares_within_0.3_eV_of_the_conduction_band_bottom_percent": {"La 5d": 42, "Y 4d": 39, "Te 5p": 9, "La 4f": 1, "the rest": 8}, "shares_of_the_highest_filled_state_percent": {"Te 5p": 90, "La 4f": 7, "the rest": 3}, "shares_of_the_lowest_empty_state_percent": {"Y 4d": 44, "La 5d": 41, "Te 5p": 8, "the rest": 7}}, "structure": {"cell": {"a": 7.487, "b": 4.429, "c": 7.682, "beta": 109.94}, "sites": [["Li", "1a", 0, 0, 0], ["Li", "1f", 0, 0.5, 0.5], ["La", "1e", 0.5, 0.5, 0], ["Y", "1g", 0.5, 0, 0.5], ["Te", "2m", 0.2377, 0, 0.7354], ["Te", "2n", 0.2431, 0.5, 0.2578]], "relaxed_in": "r²SCAN+rVV10", "starting_structure": "a calculated one from the Alexandria database"}, "ground_state": {"method": "r²SCAN+rVV10", "program": "our DFT code", "energy_above_hull_meV_per_atom": 23, "magnetic_order": "none"}, "notes_on_the_results": {"notes": ["Part of La 5d lies far down, among the s bands, which pull its lower mark down to −8.9 eV, and can pull its centre too, which comes out at −2.57 eV, so neither is given as a value.", "Part of Y 4d lies far down, among the s bands, which pull its lower mark down to −8.6 eV, and can pull its centre too, which comes out at −2.48 eV, so neither is given as a value."]}, "run_times": {"this_property": ["Our DFT code, r²SCAN+rVV10 single point with density of states (8 atoms, 96 k-points, 832-point k-mesh for the density of states): 31 s on 16 vCPUs (Intel Xeon)."]}}